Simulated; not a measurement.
{"material": "TiNi on ZnS(110)", "family": "metallic compounds on III–V and II–VI semiconductors", "design": {"semiconductor": "ZnS", "face": "(110)", "contact": "TiNi"}, "name": "TiNi on ZnS(110)", "semiconductor": "ZnS", "semiconductor_face": "(110)", "contact": "TiNi", "contact_structure": "relaxed from COD 9010010", "contact_space_group": "P2_1/m", "spin": "none, so any magnetic order is left out", "terminating_element": null, "segregated_element": null, "method": "Periodic cells of alternating semiconductor and contact, each with two interfaces and its own orientation of the contact, which takes the strain. The learned potential PET-MAD chose each cell's endings and arrangement. Our DFT code then relaxed all but the semiconductor's middle in r²SCAN (PAW, 480 eV). A barrier joins r²SCAN's Fermi level to the bulk's HSE06 band edges through the electrostatic potential in that middle, with spin–orbit coupling in the valence edge. It and the interface energy are means of the cell's two interfaces. The interface energy is against the bulk semiconductor and the strained contact, whose strain energy is the learned potential's, at the chemical potentials given, which are in the middle of any range that is left free, and against the pure element for any added atoms. That with no reservoir has each cell at the potentials that favour it least, of those that the two crystals allow. A relaxation has settled once its forces are under 0.12 eV/Å and the next step promises under 0.03 eV, or once they are under 0.35 eV/Å and two steps have gained under 0.03 eV.", "check_against_measurements": {"summary": "This method failed its comparison with measurements on such contacts. Against 47 published barriers of cleanly laid contacts on III–V crystals, nearly all pure metals and two on an antimony-covered face, it was 0.30 eV off (root mean square), and 0.19 eV too low on average. The difference between two contacts on one crystal was 0.22 eV off, which is worse than the 0.17 eV of predicting none, though the difference between two semiconductors under one metal did beat that. These compounds, the ordered alloys and interface energies are unchecked. So these values are this method's, and aren't known to be a real contact's.", "properties": {}}, "notes": ["every interface is clean and at 0 K; the search lets the outer 3 to 4 Å of each crystal mix, which for a reactive metal can take up most or all of the contact, as that may be only 11 Å thick", "the search is short and can miss the lowest arrangement, and the barriers have no image lowering or band bending", "the k-mesh is shifted to leave out the zone's centre, so states at a band's very edge aren't sampled; a negative barrier means that the Fermi level lies in the band, and its size is rough", "VASP supplied the band edges' small steps from the k-mesh to the true extrema, and the spin–orbit shift", "the comparison with measurements above has no II–VI crystal; in a separate one, electron barriers on ZnS, ZnTe and CdTe were nearly 0.4 eV too low"], "caution": "Some of these results are doubtful; see the notes after them.", "electron_barrier_eV": 1.08, "hole_barrier_eV": 2.28, "hse06_band_gap_eV": 3.36, "interface_energy_J_per_m2": -0.02, "interface_energy_with_no_reservoir_J_per_m2": 0.97, "values_are": "means over the cells", "cells_without_a_result": 0, "barrier_standard_error_eV": 0.22, "barrier_standard_error_is": "from the difference between a cell's two interfaces", "chemical_potentials_against_the_elements_eV": {"Zn": -0.98, "S": -0.98, "Ti": -0.41, "Ni": -0.41}, "cells": [{"contact_face": "(100)", "contact_strains_percent": [5.5, -0.3], "area_angstrom2": 82.1, "formula": "Ni32S59Ti40Zn52", "electron_barrier_eV": 1.08, "hole_barrier_eV": 2.27, "interface_energy_J_per_m2": -0.04, "rough_electron_barriers_at_the_semiconductors_upper_and_lower_faces_from_the_field_in_its_middle_eV": [1.0, 1.17], "k_mesh": [4, 2, 1], "largest_force_eV_per_angstrom": 0.099, "relaxation_settled": true, "thickest_mixed_layer_angstrom": 2.4, "contact_atoms": 72, "contact_atoms_over_3.6_angstrom_from_the_semiconductors": 33, "structure_from_the_learned_potential": {"lattice_angstrom": [[3.81, 5.388, 0.0], [-11.43, 5.388, 0.0], [-4.256, -1.886, 38.737]], "species": ["Ti", "Ti", "Ti", "Ti", "Ni", "Ni", "Ni", "Ni", "Ni", "Ni", "Ni", "Ni", "Zn", "Ti", "Ti", "Ti", "S", "Ti", "Ti", "Ti", "Ti", "S", "S", "Ti", "S", "S", "Zn", "Zn", "S", "S", "S", "S", "Zn", "Zn", "S", "Zn", "Zn", "Zn", "S", "Zn", "Zn", "Zn", "S", "S", "S", "S", "S", "S", "S", "Zn", "Zn", "Zn", "Zn", "S", "S", "S", "S", "Zn", "Zn", "Zn", "Zn", "S", "S", "S", "S", "Zn", "Zn", "Zn", "Zn", "S", "S", "S", "S", "Zn", "Zn", "Zn", "Zn", "S", "S", "S", "S", "Zn", "Zn", "Zn", "Zn", "S", "S", "S", "S", "Zn", "Zn", "Zn", "Zn", "S", "S", "S", "S", "Zn", "Zn", "Zn", "Zn", "S", "S", "S", "S", "Zn", "Zn", "Zn", "Zn", "Zn", "S", "Zn", "Zn", "S", "S", "Zn", "S", "Zn", "Zn", "Zn", "Zn", "S", "S", "S", "S", "S", "S", "S", "Ti", "S", "Ti", "Ti", "Ti", "Zn", "S", "Ti", "Ti", "Ti", "Ti", "Ni", "Ni", "Ni", "Ni", "Ni", "Ni", "Ni", "Ni", "Ti", "Ti", "Ti", "Ti", "Ti", "Ti", "Ti", "Ti", "Ni", "Ni", "Ni", "Ni", "Ni", "Ni", "Ni", "Ni", "Ti", "Ti", "Ti", "Ti", "Ti", "Ti", "Ti", "Ti", "Ni", "Ni", "Ni", "Ni", "Ni", "Ni", "Ni", "Ni", "Ti", "Ti", "Ti", "Ti"], "cartesian_positions_angstrom": [[-5.82, 9.276, -15.765], [-4.965, 5.176, -15.716], [0.788, 2.445, -15.709], [-0.103, 6.447, -15.666], [-2.529, 5.784, -15.298], [-1.571, 1.751, -15.194], [-7.367, 4.559, -15.188], [-8.158, 8.583, -15.124], [-0.764, 4.108, -14.694], [-5.429, 2.876, -14.707], [-6.332, 6.883, -14.575], [-11.145, 5.522, -14.453], [-3.928, 7.516, -14.187], [-8.885, 6.585, -13.9], [-3.312, 3.778, -13.82], [1.734, 4.489, -13.585], [1.007, 6.884, -13.308], [-1.233, 5.924, -13.171], [-6.073, 9.051, -13.066], [-6.444, 4.515, -13.007], [-0.404, 2.204, -12.977], [-6.966, 6.867, -12.444], [-7.74, 10.548, -12.115], [-4.751, 6.879, -11.724], [-4.283, 4.458, -11.651], [-0.101, 4.272, -11.66], [-9.406, 7.861, -11.587], [-2.051, 7.795, -11.469], [-4.31, 9.294, -11.302], [-1.967, 1.504, -9.697], [-9.484, 6.848, -9.503], [-1.906, 6.664, -9.451], [-0.067, 0.268, -9.572], [0.123, 5.387, -9.542], [-5.724, 6.633, -9.452], [-7.706, 5.355, -9.443], [-3.812, 5.317, -9.357], [-1.874, 2.611, -7.685], [-7.593, 9.518, -7.756], [-1.928, 8.056, -7.566], [-5.74, 8.098, -7.628], [-9.495, 8.177, -7.586], [-0.008, 4.049, -7.65], [-7.631, 4.013, -7.576], [-3.803, 3.951, -7.565], [-5.726, 6.745, -5.729], [-1.912, 6.705, -5.696], [-9.515, 6.762, -5.736], [-1.891, 1.337, -5.729], [-7.624, 5.399, -5.689], [-3.829, 5.382, -5.7], [0.016, -0.004, -5.74], [0.014, 5.376, -5.72], [-7.62, 4.041, -3.81], [-3.81, 4.041, -3.81], [-7.62, 9.429, -3.81], [0.0, 4.041, -3.81], [-5.715, 8.082, -3.81], [-5.715, 2.694, -3.81], [-9.525, 8.082, -3.81], [-1.905, 2.694, -3.81], [-5.715, 6.735, -1.905], [-1.905, 6.735, -1.905], [-9.525, 6.735, -1.905], [-1.905, 1.347, -1.905], [-7.62, 5.388, -1.905], [-3.81, 5.388, -1.905], [0.0, 0.0, -1.905], [0.0, 5.388, -1.905], [-7.62, 4.041, 0.0], [-3.81, 4.041, 0.0], [-7.62, 9.429, 0.0], [0.0, 4.041, 0.0], [-5.715, 8.082, 0.0], [-5.715, 2.694, 0.0], [-9.525, 8.082, 0.0], [-1.905, 2.694, 0.0], [-5.715, 6.735, 1.905], [-1.905, 6.735, 1.905], [-9.525, 6.735, 1.905], [-1.905, 1.347, 1.905], [-7.62, 5.388, 1.905], [-3.81, 5.388, 1.905], [0.0, 0.0, 1.905], [0.0, 5.388, 1.905], [-7.62, 4.041, 3.81], [-3.81, 4.041, 3.81], [-7.62, 9.429, 3.81], [0.0, 4.041, 3.81], [-5.715, 8.082, 3.81], [-5.715, 2.694, 3.81], [1.905, 2.694, 3.81], [-1.905, 2.694, 3.81], [-5.719, 6.712, 5.713], [-1.902, 6.747, 5.733], [-9.528, 6.716, 5.696], [-1.902, 1.352, 5.715], [-7.623, 5.361, 5.729], [-3.802, 5.382, 5.725], [-0.005, -0.005, 5.698], [-0.001, 5.397, 5.702], [-7.636, 4.01, 7.662], [-7.618, 9.396, 7.6], [-0.004, 4.077, 7.639], [-3.793, 4.078, 7.691], [-9.546, 8.095, 7.549], [-1.887, 8.099, 7.626], [-1.902, 2.724, 7.587], [-5.717, 8.023, 7.626], [-7.657, 5.307, 9.599], [-9.53, 6.673, 9.413], [-7.644, 10.774, 9.458], [0.0, 5.434, 9.552], [-5.73, 6.64, 9.534], [-1.898, 1.359, 9.485], [-3.743, 5.411, 9.631], [-1.888, 6.825, 9.595], [-5.719, 3.006, 11.295], [-9.565, 8.126, 11.123], [-1.874, 2.742, 11.31], [-5.772, 7.988, 11.392], [-7.805, 4.09, 11.617], [0.036, 4.071, 11.434], [-7.647, 9.4, 11.348], [-3.694, 4.155, 11.65], [-6.133, 6.468, 13.239], [-2.103, 1.164, 13.211], [-1.83, 7.54, 13.485], [-8.233, 5.264, 14.008], [-9.78, 7.057, 13.3], [1.33, 4.196, 13.745], [-3.321, 3.138, 14.159], [-4.035, 6.862, 14.363], [-7.172, 10.088, 13.545], [-0.894, 3.846, 14.484], [-6.795, 7.976, 15.046], [-0.287, 1.558, 14.885], [-5.944, 3.958, 15.204], [-1.334, 6.009, 15.255], [-4.608, 8.846, 15.768], [1.18, 6.33, 15.476], [-3.674, 4.961, 15.843], [-9.273, 7.513, 15.482], [2.974, 4.526, 15.664], [-7.577, 5.835, 16.31], [-1.811, 3.238, 16.407], [-2.857, 7.258, 16.671], [0.661, 4.016, 16.645], [-9.989, 5.196, 16.648], [-4.144, 2.624, 16.924], [-5.25, 6.52, 16.953], [-7.058, 3.938, 17.846], [-8.068, 8.058, 17.572], [-1.374, 1.017, 17.573], [-2.308, 5.217, 17.91], [-4.711, 4.557, 18.438], [-5.708, 8.66, 18.272], [0.973, 1.89, 18.026], [0.042, 5.879, 18.327], [-3.872, 6.955, 19.073], [-8.631, 5.658, 18.797], [1.866, 4.224, 18.881], [-2.835, 2.849, 18.935], [-5.29, 2.231, 19.504], [-6.307, 6.342, 19.489], [-10.985, 4.993, 19.442], [-0.48, 3.488, 19.398], [-8.188, 3.626, 20.394], [-9.132, 7.602, 20.269], [-2.43, 0.836, 20.344], [-3.387, 4.856, 20.489], [-5.807, 4.252, 20.938], [-6.784, 8.342, 20.933], [-0.098, 1.569, 20.963], [-1.047, 5.545, 20.933], [-4.932, 6.645, 21.535], [-9.689, 5.313, 21.524], [0.82, 3.933, 21.483], [-3.95, 2.534, 21.53], [-2.601, 7.284, 22.103], [-7.32, 6.004, 22.081], [-8.256, 10.034, 22.141], [-1.562, 3.219, 22.194]]}, "structure_relaxed_in_r2scan": {"lattice_angstrom": [[3.81, 5.388, 0.0], [-11.43, 5.388, 0.0], [-4.299, -1.921, 38.703]], "species": ["Ti", "Ti", "Ti", "Ti", "Ni", "Ni", "Ni", "Ni", "Ni", "Ni", "Ni", "Ni", "Zn", "Ti", "Ti", "Ti", "S", "Ti", "Ti", "Ti", "Ti", "S", "S", "Ti", "S", "S", "Zn", "Zn", "S", "S", "S", "S", "Zn", "Zn", "S", "Zn", "Zn", "Zn", "S", "Zn", "Zn", "Zn", "S", "S", "S", "S", "S", "S", "S", "Zn", "Zn", "Zn", "Zn", "S", "S", "S", "S", "Zn", "Zn", "Zn", "Zn", "S", "S", "S", "S", "Zn", "Zn", "Zn", "Zn", "S", "S", "S", "S", "Zn", "Zn", "Zn", "Zn", "S", "S", "S", "S", "Zn", "Zn", "Zn", "Zn", "S", "S", "S", "S", "Zn", "Zn", "Zn", "Zn", "S", "S", "S", "S", "Zn", "Zn", "Zn", "Zn", "S", "S", "S", "S", "Zn", "Zn", "Zn", "Zn", "Zn", "S", "Zn", "Zn", "S", "S", "Zn", "S", "Zn", "Zn", "Zn", "Zn", "S", "S", "S", "S", "S", "S", "S", "Ti", "S", "Ti", "Ti", "Ti", "Zn", "S", "Ti", "Ti", "Ti", "Ti", "Ni", "Ni", "Ni", "Ni", "Ni", "Ni", "Ni", "Ni", "Ti", "Ti", "Ti", "Ti", "Ti", "Ti", "Ti", "Ti", "Ni", "Ni", "Ni", "Ni", "Ni", "Ni", "Ni", "Ni", "Ti", "Ti", "Ti", "Ti", "Ti", "Ti", "Ti", "Ti", "Ni", "Ni", "Ni", "Ni", "Ni", "Ni", "Ni", "Ni", "Ti", "Ti", "Ti", "Ti"], "cartesian_positions_angstrom": [[-5.828, 9.367, -15.768], [-4.937, 5.261, -15.672], [0.769, 2.443, -15.702], [-0.087, 6.463, -15.614], [-2.527, 5.782, -15.298], [-1.57, 1.75, -15.147], [-7.365, 4.583, -15.242], [-8.165, 8.6, -15.152], [-0.786, 4.093, -14.642], [-5.384, 2.944, -14.804], [-6.314, 6.931, -14.533], [-11.162, 5.503, -14.423], [-3.882, 7.566, -14.2], [-8.878, 6.605, -13.942], [-3.324, 3.738, -13.826], [1.729, 4.502, -13.601], [1.001, 6.882, -13.238], [-1.233, 5.95, -13.141], [-6.021, 9.069, -13.082], [-6.501, 4.521, -13.025], [-0.386, 2.149, -12.959], [-7.017, 6.881, -12.446], [-7.803, 10.402, -12.006], [-4.768, 6.817, -11.789], [-4.294, 4.412, -11.631], [-0.132, 4.275, -11.65], [-9.401, 7.892, -11.615], [-2.115, 7.82, -11.445], [-4.275, 9.239, -11.262], [-1.966, 1.508, -9.657], [-9.472, 6.856, -9.529], [-1.924, 6.65, -9.439], [-0.067, 0.262, -9.614], [0.12, 5.395, -9.558], [-5.716, 6.609, -9.447], [-7.698, 5.341, -9.447], [-3.815, 5.283, -9.357], [-1.869, 2.61, -7.671], [-7.584, 9.521, -7.752], [-1.931, 8.041, -7.572], [-5.738, 8.092, -7.651], [-9.487, 8.177, -7.609], [-0.002, 4.047, -7.643], [-7.631, 4.009, -7.558], [-3.806, 3.941, -7.535], [-5.728, 6.75, -5.722], [-1.911, 6.702, -5.678], [-9.512, 6.766, -5.734], [-1.887, 1.332, -5.707], [-7.625, 5.404, -5.696], [-3.832, 5.389, -5.707], [0.022, -0.005, -5.754], [0.015, 5.376, -5.732], [-7.62, 4.041, -3.81], [-3.81, 4.041, -3.81], [-7.62, 9.429, -3.81], [0.0, 4.041, -3.81], [-5.715, 8.082, -3.81], [-5.715, 2.694, -3.81], [-9.525, 8.082, -3.81], [-1.905, 2.694, -3.81], [-5.715, 6.735, -1.905], [-1.905, 6.735, -1.905], [-9.525, 6.735, -1.905], [-1.905, 1.347, -1.905], [-7.62, 5.388, -1.905], [-3.81, 5.388, -1.905], [0.0, 0.0, -1.905], [0.0, 5.388, -1.905], [-7.62, 4.041, 0.0], [-3.81, 4.041, 0.0], [-7.62, 9.429, 0.0], [0.0, 4.041, 0.0], [-5.715, 8.082, 0.0], [-5.715, 2.694, 0.0], [-9.525, 8.082, 0.0], [-1.905, 2.694, 0.0], [-5.715, 6.735, 1.905], [-1.905, 6.735, 1.905], [-9.525, 6.735, 1.905], [-1.905, 1.347, 1.905], [-7.62, 5.388, 1.905], [-3.81, 5.388, 1.905], [0.0, 0.0, 1.905], [0.0, 5.388, 1.905], [-7.62, 4.041, 3.81], [-3.81, 4.041, 3.81], [-7.62, 9.429, 3.81], [0.0, 4.041, 3.81], [-5.715, 8.082, 3.81], [-5.715, 2.694, 3.81], [1.905, 2.694, 3.81], [-1.905, 2.694, 3.81], [-5.722, 6.716, 5.708], [-1.903, 6.747, 5.722], [-9.53, 6.721, 5.695], [-1.901, 1.351, 5.71], [-7.626, 5.366, 5.736], [-3.805, 5.384, 5.732], [-0.005, -0.01, 5.719], [-0.002, 5.397, 5.712], [-7.64, 4.01, 7.642], [-7.625, 9.397, 7.613], [-0.007, 4.076, 7.63], [-3.796, 4.073, 7.67], [-9.552, 8.094, 7.568], [-1.89, 8.1, 7.623], [-1.902, 2.72, 7.595], [-5.723, 8.028, 7.632], [-7.664, 5.308, 9.595], [-9.544, 6.673, 9.42], [-7.652, 10.755, 9.512], [0.002, 5.431, 9.563], [-5.736, 6.644, 9.516], [-1.898, 1.356, 9.48], [-3.745, 5.413, 9.621], [-1.889, 6.819, 9.57], [-5.736, 3.005, 11.286], [-9.598, 8.103, 11.165], [-1.894, 2.728, 11.338], [-5.793, 7.987, 11.402], [-7.813, 4.086, 11.572], [0.011, 4.073, 11.425], [-7.677, 9.391, 11.409], [-3.716, 4.156, 11.602], [-6.108, 6.488, 13.257], [-2.001, 1.176, 13.225], [-1.81, 7.585, 13.49], [-8.226, 5.289, 14.024], [-9.774, 7.07, 13.33], [1.324, 4.212, 13.763], [-3.338, 3.123, 14.154], [-3.998, 6.856, 14.359], [-7.137, 10.135, 13.613], [-0.888, 3.865, 14.484], [-6.768, 7.965, 15.088], [-0.251, 1.587, 14.943], [-5.926, 3.966, 15.185], [-1.324, 6.034, 15.241], [-4.575, 8.86, 15.789], [1.207, 6.323, 15.488], [-3.628, 4.985, 15.855], [-9.254, 7.521, 15.497], [3.01, 4.54, 15.751], [-7.543, 5.852, 16.32], [-1.809, 3.28, 16.398], [-2.822, 7.259, 16.718], [0.639, 4.029, 16.626], [-9.954, 5.188, 16.659], [-4.13, 2.627, 16.899], [-5.201, 6.505, 16.946], [-7.084, 3.946, 17.845], [-8.096, 8.023, 17.597], [-1.398, 1.042, 17.582], [-2.314, 5.216, 17.917], [-4.716, 4.55, 18.438], [-5.707, 8.638, 18.254], [0.963, 1.88, 18.012], [0.051, 5.895, 18.304], [-3.874, 6.956, 19.076], [-8.627, 5.661, 18.798], [1.873, 4.239, 18.831], [-2.846, 2.866, 18.928], [-5.285, 2.224, 19.487], [-6.266, 6.343, 19.484], [-10.982, 4.979, 19.428], [-0.481, 3.473, 19.349], [-8.228, 3.603, 20.396], [-9.147, 7.607, 20.264], [-2.459, 0.86, 20.336], [-3.423, 4.837, 20.493], [-5.83, 4.227, 20.93], [-6.798, 8.318, 20.941], [-0.112, 1.562, 20.932], [-1.073, 5.526, 20.886], [-4.929, 6.637, 21.517], [-9.706, 5.324, 21.498], [0.821, 3.953, 21.393], [-3.973, 2.514, 21.545], [-2.609, 7.232, 22.096], [-7.325, 5.974, 22.019], [-8.259, 10.034, 22.084], [-1.544, 3.219, 22.157]]}}, {"contact_face": "(10-1)", "contact_strains_percent": [5.5, -0.2], "area_angstrom2": 82.1, "formula": "Ni32S56Ti40Zn49", "electron_barrier_eV": 1.08, "hole_barrier_eV": 2.28, "interface_energy_J_per_m2": 0.01, "rough_electron_barriers_at_the_semiconductors_upper_and_lower_faces_from_the_field_in_its_middle_eV": [1.51, 0.65], "k_mesh": [4, 2, 1], "largest_force_eV_per_angstrom": 0.108, "relaxation_settled": true, "thickest_mixed_layer_angstrom": 2.3, "contact_atoms": 72, "contact_atoms_over_3.6_angstrom_from_the_semiconductors": 35, "structure_from_the_learned_potential": {"lattice_angstrom": [[3.81, 5.388, 0.0], [-11.43, 5.388, 0.0], [-5.907, 1.706, 37.512]], "species": ["Ti", "Ti", "Ti", "Ti", "Ni", "Ni", "Ni", "Ni", "Ni", "Ni", "Ni", "Ni", "Zn", "Ti", "Ti", "Ti", "S", "Zn", "Ti", "Ti", "Ti", "Ti", "S", "Ti", "S", "S", "S", "S", "S", "S", "S", "Zn", "Zn", "Zn", "Zn", "Zn", "Zn", "Zn", "Zn", "S", "S", "S", "S", "S", "S", "S", "S", "Zn", "Zn", "Zn", "Zn", "S", "S", "S", "S", "Zn", "Zn", "Zn", "Zn", "S", "S", "S", "S", "Zn", "Zn", "Zn", "Zn", "S", "S", "S", "S", "Zn", "Zn", "Zn", "Zn", "S", "S", "S", "S", "Zn", "Zn", "Zn", "Zn", "S", "S", "S", "S", "Zn", "Zn", "Zn", "Zn", "S", "S", "S", "S", "Zn", "Zn", "Zn", "Zn", "S", "S", "S", "S", "Zn", "Zn", "Zn", "Zn", "Zn", "S", "Zn", "Zn", "S", "Zn", "S", "S", "Zn", "Zn", "S", "S", "Zn", "S", "S", "S", "S", "Ti", "Ti", "Ti", "S", "Ti", "Ti", "Ti", "Ti", "Ti", "Ni", "Ni", "Ni", "Ni", "Ni", "Ni", "Ni", "Ni", "Ti", "Ti", "Ti", "Ti", "Ti", "Ti", "Ti", "Ti", "Ni", "Ni", "Ni", "Ni", "Ni", "Ni", "Ni", "Ni", "Ti", "Ti", "Ti", "Ti", "Ti", "Ti", "Ti", "Ti", "Ni", "Ni", "Ni", "Ni", "Ni", "Ni", "Ni", "Ni", "Ti", "Ti", "Ti", "Ti"], "cartesian_positions_angstrom": [[-10.224, 5.477, -15.141], [-4.599, 2.658, -14.971], [0.219, 3.768, -15.124], [-5.393, 6.703, -14.93], [2.53, 4.59, -14.85], [-2.186, 3.31, -14.74], [-7.89, 6.01, -14.613], [-3.026, 7.319, -13.93], [-4.972, 9.034, -14.021], [-3.88, 4.928, -13.791], [0.704, 6.282, -14.177], [-9.688, 7.72, -13.676], [-0.674, 1.457, -13.868], [-7.384, 8.652, -13.474], [-6.365, 4.256, -13.102], [-1.402, 5.473, -13.393], [-6.852, 6.54, -12.683], [-1.627, 7.513, -11.744], [1.669, 4.848, -12.506], [-9.057, 5.457, -12.328], [-4.624, 7.057, -12.046], [-2.498, 2.717, -12.42], [-4.2, 4.399, -11.609], [0.299, 1.803, -11.588], [-7.491, 10.048, -11.488], [-0.477, 4.143, -11.482], [-3.895, 9.201, -11.089], [-1.928, 1.44, -9.815], [-1.896, 6.756, -9.505], [-9.526, 6.809, -9.659], [-5.72, 6.797, -9.597], [-3.844, 5.458, -9.432], [-0.016, 5.41, -9.496], [-7.557, 5.41, -9.396], [-7.632, 10.853, -9.271], [-5.676, 8.078, -7.66], [-1.908, 2.684, -7.732], [-1.922, 8.116, -7.605], [-9.528, 8.076, -7.654], [-3.799, 4.029, -7.646], [0.01, 4.031, -7.658], [-7.627, 4.072, -7.534], [-7.622, 9.406, -7.565], [-5.703, 6.748, -5.739], [-1.898, 6.734, -5.732], [-9.532, 6.75, -5.743], [-1.912, 1.367, -5.791], [-7.615, 5.423, -5.655], [-3.803, 5.383, -5.708], [-0.01, 0.022, -5.671], [0.003, 5.379, -5.713], [-7.62, 4.041, -3.81], [-3.81, 4.041, -3.81], [-7.62, 9.429, -3.81], [0.0, 4.041, -3.81], [-5.715, 8.082, -3.81], [-5.715, 2.694, -3.81], [-9.525, 8.082, -3.81], [-1.905, 2.694, -3.81], [-5.715, 6.735, -1.905], [-1.905, 6.735, -1.905], [-9.525, 6.735, -1.905], [-1.905, 1.347, -1.905], [-7.62, 5.388, -1.905], [-3.81, 5.388, -1.905], [0.0, 0.0, -1.905], [0.0, 5.388, -1.905], [-7.62, 4.041, 0.0], [-3.81, 4.041, 0.0], [-7.62, 9.429, 0.0], [0.0, 4.041, 0.0], [-5.715, 8.082, 0.0], [-5.715, 2.694, 0.0], [-9.525, 8.082, 0.0], [-1.905, 2.694, 0.0], [-5.715, 6.735, 1.905], [-1.905, 6.735, 1.905], [-9.525, 6.735, 1.905], [-1.905, 1.347, 1.905], [-7.62, 5.388, 1.905], [-3.81, 5.388, 1.905], [0.0, 0.0, 1.905], [0.0, 5.388, 1.905], [-7.62, 4.041, 3.81], [-3.81, 4.041, 3.81], [-7.62, 9.429, 3.81], [0.0, 4.041, 3.81], [-5.715, 8.082, 3.81], [-5.715, 2.694, 3.81], [1.905, 2.694, 3.81], [-1.905, 2.694, 3.81], [-5.715, 6.739, 5.739], [-1.908, 6.74, 5.72], [-9.518, 6.732, 5.685], [-1.907, 1.347, 5.734], [-7.61, 5.376, 5.719], [-3.809, 5.39, 5.707], [0.007, -0.001, 5.728], [-0.014, 5.391, 5.717], [-7.614, 4.047, 7.619], [-3.82, 4.019, 7.627], [-0.015, 4.046, 7.627], [-7.597, 9.445, 7.67], [-9.519, 8.123, 7.533], [-1.896, 2.684, 7.654], [-5.708, 8.054, 7.675], [-1.933, 8.049, 7.667], [-3.788, 5.694, 9.158], [-9.46, 6.757, 9.404], [-0.151, 5.426, 9.514], [-7.579, 10.848, 9.533], [-1.958, 1.289, 9.556], [-7.631, 5.225, 9.719], [-1.935, 6.843, 9.636], [-5.737, 6.746, 9.67], [-4.782, 8.715, 10.872], [1.953, 2.948, 11.03], [-0.081, 3.962, 11.382], [-7.664, 9.652, 11.669], [-1.733, 2.08, 11.73], [-3.572, 3.94, 12.593], [-9.498, 6.881, 12.884], [-6.449, 5.652, 13.012], [-1.491, 6.606, 12.998], [-7.075, 7.924, 13.47], [-1.292, 4.311, 13.468], [-5.802, 3.445, 13.535], [-4.554, 8.223, 13.646], [-0.261, 0.597, 13.611], [-3.854, 5.844, 14.131], [-3.086, 2.061, 14.254], [-8.599, 5.173, 14.331], [1.653, 3.257, 14.534], [-0.65, 2.664, 15.172], [-7.336, 9.575, 15.223], [-1.579, 6.7, 15.2], [-6.234, 5.563, 15.247], [2.175, 5.729, 15.59], [-3.383, 8.497, 15.663], [-8.147, 7.207, 15.834], [-2.48, 4.315, 15.772], [-5.74, 7.874, 16.125], [-0.126, 4.977, 16.224], [-4.842, 3.693, 16.199], [-10.609, 6.383, 16.312], [-2.153, 2.233, 17.124], [-3.148, 6.349, 17.052], [-7.858, 5.072, 17.11], [-8.839, 9.161, 17.189], [-0.712, 6.992, 17.667], [-5.458, 5.74, 17.689], [-6.383, 9.799, 17.765], [0.258, 2.994, 17.761], [-1.6, 4.625, 18.317], [-6.383, 3.307, 18.249], [-7.287, 7.425, 18.292], [-0.624, 0.652, 18.391], [-3.939, 3.944, 18.778], [-4.922, 8.048, 18.814], [-9.632, 6.716, 18.94], [0.784, 5.309, 18.936], [-1.069, 2.629, 19.862], [-2.039, 6.644, 19.728], [-6.848, 5.427, 19.756], [-7.721, 9.42, 19.8], [0.388, 7.324, 20.338], [-4.436, 6.001, 20.22], [-5.366, 10.108, 20.366], [1.292, 3.322, 20.317], [-0.543, 4.98, 21.034], [-5.31, 3.614, 20.708], [-6.266, 7.691, 20.968], [0.436, 0.975, 21.066], [-2.936, 4.27, 21.433], [-3.833, 8.347, 21.301], [-8.625, 7.166, 21.619], [1.94, 5.514, 21.614]]}, "structure_relaxed_in_r2scan": {"lattice_angstrom": [[3.81, 5.388, 0.0], [-11.43, 5.388, 0.0], [-5.909, 1.723, 37.458]], "species": ["Ti", "Ti", "Ti", "Ti", "Ni", "Ni", "Ni", "Ni", "Ni", "Ni", "Ni", "Ni", "Zn", "Ti", "Ti", "Ti", "S", "Zn", "Ti", "Ti", "Ti", "Ti", "S", "Ti", "S", "S", "S", "S", "S", "S", "S", "Zn", "Zn", "Zn", "Zn", "Zn", "Zn", "Zn", "Zn", "S", "S", "S", "S", "S", "S", "S", "S", "Zn", "Zn", "Zn", "Zn", "S", "S", "S", "S", "Zn", "Zn", "Zn", "Zn", "S", "S", "S", "S", "Zn", "Zn", "Zn", "Zn", "S", "S", "S", "S", "Zn", "Zn", "Zn", "Zn", "S", "S", "S", "S", "Zn", "Zn", "Zn", "Zn", "S", "S", "S", "S", "Zn", "Zn", "Zn", "Zn", "S", "S", "S", "S", "Zn", "Zn", "Zn", "Zn", "S", "S", "S", "S", "Zn", "Zn", "Zn", "Zn", "Zn", "S", "Zn", "Zn", "S", "Zn", "S", "S", "Zn", "Zn", "S", "S", "Zn", "S", "S", "S", "S", "Ti", "Ti", "Ti", "S", "Ti", "Ti", "Ti", "Ti", "Ti", "Ni", "Ni", "Ni", "Ni", "Ni", "Ni", "Ni", "Ni", "Ti", "Ti", "Ti", "Ti", "Ti", "Ti", "Ti", "Ti", "Ni", "Ni", "Ni", "Ni", "Ni", "Ni", "Ni", "Ni", "Ti", "Ti", "Ti", "Ti", "Ti", "Ti", "Ti", "Ti", "Ni", "Ni", "Ni", "Ni", "Ni", "Ni", "Ni", "Ni", "Ti", "Ti", "Ti", "Ti"], "cartesian_positions_angstrom": [[-10.221, 5.472, -15.128], [-4.533, 2.676, -14.937], [0.236, 3.732, -15.101], [-5.437, 6.674, -14.918], [2.538, 4.577, -14.832], [-2.14, 3.311, -14.736], [-7.911, 6.017, -14.57], [-3.001, 7.347, -14.039], [-4.991, 9.026, -14.052], [-3.866, 4.939, -13.769], [0.744, 6.267, -14.126], [-9.697, 7.687, -13.618], [-0.68, 1.444, -13.816], [-7.394, 8.615, -13.469], [-6.353, 4.26, -13.14], [-1.368, 5.484, -13.416], [-6.821, 6.524, -12.645], [-1.577, 7.55, -11.784], [1.7, 4.758, -12.476], [-9.051, 5.496, -12.325], [-4.623, 7.092, -12.089], [-2.47, 2.748, -12.386], [-4.19, 4.367, -11.612], [0.346, 1.857, -11.534], [-7.462, 10.092, -11.52], [-0.481, 4.167, -11.491], [-3.884, 9.212, -11.107], [-1.957, 1.439, -9.785], [-1.937, 6.761, -9.527], [-9.544, 6.795, -9.606], [-5.732, 6.799, -9.579], [-3.873, 5.434, -9.46], [-0.058, 5.428, -9.504], [-7.562, 5.413, -9.409], [-7.675, 10.836, -9.286], [-5.681, 8.075, -7.664], [-1.926, 2.674, -7.744], [-1.93, 8.102, -7.627], [-9.543, 8.079, -7.644], [-3.815, 4.03, -7.636], [-0.009, 4.035, -7.654], [-7.63, 4.068, -7.536], [-7.632, 9.406, -7.558], [-5.708, 6.748, -5.726], [-1.904, 6.734, -5.725], [-9.538, 6.749, -5.725], [-1.916, 1.367, -5.774], [-7.618, 5.423, -5.664], [-3.808, 5.384, -5.716], [-0.016, 0.023, -5.677], [-0.003, 5.382, -5.721], [-7.62, 4.041, -3.81], [-3.81, 4.041, -3.81], [-7.62, 9.429, -3.81], [0.0, 4.041, -3.81], [-5.715, 8.082, -3.81], [-5.715, 2.694, -3.81], [-9.525, 8.082, -3.81], [-1.905, 2.694, -3.81], [-5.715, 6.735, -1.905], [-1.905, 6.735, -1.905], [-9.525, 6.735, -1.905], [-1.905, 1.347, -1.905], [-7.62, 5.388, -1.905], [-3.81, 5.388, -1.905], [0.0, 0.0, -1.905], [0.0, 5.388, -1.905], [-7.62, 4.041, 0.0], [-3.81, 4.041, 0.0], [-7.62, 9.429, 0.0], [0.0, 4.041, 0.0], [-5.715, 8.082, 0.0], [-5.715, 2.694, 0.0], [-9.525, 8.082, 0.0], [-1.905, 2.694, 0.0], [-5.715, 6.735, 1.905], [-1.905, 6.735, 1.905], [-9.525, 6.735, 1.905], [-1.905, 1.347, 1.905], [-7.62, 5.388, 1.905], [-3.81, 5.388, 1.905], [0.0, 0.0, 1.905], [0.0, 5.388, 1.905], [-7.62, 4.041, 3.81], [-3.81, 4.041, 3.81], [-7.62, 9.429, 3.81], [0.0, 4.041, 3.81], [-5.715, 8.082, 3.81], [-5.715, 2.694, 3.81], [1.905, 2.694, 3.81], [-1.905, 2.694, 3.81], [-5.715, 6.739, 5.73], [-1.908, 6.746, 5.715], [-9.516, 6.735, 5.68], [-1.908, 1.352, 5.726], [-7.611, 5.378, 5.728], [-3.808, 5.388, 5.716], [0.005, 0.006, 5.731], [-0.013, 5.397, 5.719], [-7.624, 4.035, 7.596], [-3.817, 4.031, 7.634], [-0.011, 4.054, 7.61], [-7.597, 9.446, 7.648], [-9.52, 8.125, 7.543], [-1.89, 2.695, 7.662], [-5.714, 8.046, 7.689], [-1.932, 8.061, 7.677], [-3.794, 5.704, 9.19], [-9.468, 6.762, 9.4], [-0.154, 5.429, 9.52], [-7.586, 10.848, 9.53], [-1.957, 1.299, 9.538], [-7.659, 5.196, 9.725], [-1.934, 6.859, 9.636], [-5.757, 6.746, 9.685], [-4.904, 8.753, 10.919], [1.962, 2.962, 11.047], [-0.075, 3.97, 11.334], [-7.615, 9.647, 11.648], [-1.72, 2.076, 11.719], [-3.56, 3.957, 12.51], [-9.493, 6.916, 12.919], [-6.427, 5.649, 13.017], [-1.432, 6.57, 13.073], [-7.097, 7.881, 13.496], [-1.288, 4.251, 13.448], [-5.862, 3.423, 13.536], [-4.575, 8.195, 13.683], [-0.244, 0.609, 13.634], [-3.776, 5.768, 14.132], [-3.096, 2.13, 14.226], [-8.548, 5.156, 14.292], [1.66, 3.191, 14.652], [-0.653, 2.648, 15.202], [-7.372, 9.553, 15.248], [-1.571, 6.728, 15.253], [-6.22, 5.571, 15.268], [2.156, 5.711, 15.584], [-3.375, 8.502, 15.715], [-8.145, 7.178, 15.889], [-2.471, 4.303, 15.782], [-5.73, 7.902, 16.115], [-0.137, 5.011, 16.216], [-4.841, 3.707, 16.188], [-10.618, 6.324, 16.312], [-2.142, 2.223, 17.113], [-3.13, 6.331, 17.067], [-7.833, 5.069, 17.126], [-8.787, 9.167, 17.229], [-0.709, 7.003, 17.681], [-5.451, 5.746, 17.692], [-6.381, 9.8, 17.796], [0.277, 3.003, 17.715], [-1.596, 4.62, 18.305], [-6.382, 3.304, 18.256], [-7.275, 7.414, 18.327], [-0.626, 0.646, 18.384], [-3.954, 3.96, 18.763], [-4.922, 8.049, 18.786], [-9.641, 6.73, 18.911], [0.77, 5.324, 18.904], [-1.056, 2.615, 19.828], [-2.033, 6.644, 19.728], [-6.822, 5.434, 19.756], [-7.697, 9.431, 19.824], [0.376, 7.344, 20.279], [-4.437, 6.015, 20.208], [-5.354, 10.114, 20.335], [1.295, 3.336, 20.294], [-0.535, 4.972, 20.979], [-5.32, 3.615, 20.682], [-6.264, 7.694, 20.979], [0.433, 0.966, 21.038], [-2.932, 4.266, 21.381], [-3.849, 8.358, 21.276], [-8.649, 7.175, 21.574], [1.908, 5.564, 21.564]]}}], "notes_on_the_results": {"notes": ["in cells 1 and 2 the two interfaces together are rich in the semiconductor's anions, as the search could choose among a face's endings and add atoms; a real contact with fewer to draw on could have another barrier", "in all of its cells the two crystals have mixed, so the interface isn't abrupt: the barrier there is that of the mixed layer found, and not of the contact's own crystal and face, and the interface energy includes the heat of that reaction, as far as this thin cell and short search let it go", "the search could add or remove atoms at the chemical potentials given, as if from a reservoir, and the interface energy includes what that gained; had the two crystals been their only source, with pure elements left over, the same cells would give 0.97 J/m², or less if those elements reacted in turn", "the calculated gap is 0.2 to 0.4 eV narrower than the measured one"]}, "run_times": ["structure search with the learned potential PET-MAD, 7 runs (177 to 237 atoms): 866 to 1,400 s each on 16 vCPUs (AMD EPYC).", "r²SCAN relaxation in our DFT code, 2 runs (177 to 183 atoms): 220 to 376 s each on 16 vCPUs (AMD EPYC, Intel Xeon).", "r²SCAN single point in our DFT code (183 atoms): 858 s on 16 vCPUs (AMD EPYC).", "r²SCAN single point in our DFT code (177 atoms): 328 s on 16 vCPUs (AMD EPYC)."]}